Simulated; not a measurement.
{"formula": "BaCu2GeSeS3", "space_group": "P1", "property": "Raman spectrum", "method": {"name": "harmonic modes at Γ, from force constants, Born charges and Raman tensors by perturbation theory in r²SCAN, with Placzek's formula for a powder's areas at 532 nm and 300 K, off resonance", "program": "The DFT code, with our own scripts for the modes, their symmetries and their areas", "known_error": "In our tests on 40 insulators, half of 110 measured Raman lines were met within 1.4%, and nine in ten within 7%; the line of largest area was the one that is measured strongest in 8 of 10 crystals (whose spectra we took from memory), and no efficiency was set against a measured one."}, "notes": ["Strongest means of largest area. Widths aren't calculated, and a narrow line may stand taller.", "Only a few kinds of bond are examined in naming a mode's motion, so it may also stretch others.", "Copper's filled 3d levels lie too high in r²SCAN, which often makes the gap far too narrow, so the electrons' response may be several times too large.", "Stability away from Γ wasn't calculated.", "The remaining notes are on the crystal's structure and ground state.", "r²SCAN puts Cu's and Ag's filled d levels too high, so such a compound's gap is typically 0.6 to 1.1 eV too narrow, and can close."], "caution": "Some of these results are doubtful; see the notes after them.", "values": {"lines_allowed_by_symmetry": 21, "strongest_line_cm-1": 256, "strongest_line_percent_of_area": 30, "strongest_line_efficiency_1e-9_per_cm_per_sr": 2400, "total_efficiency_1e-9_per_cm_per_sr": 8100, "lines": [{"frequency_cm-1": 19, "symmetry": "A", "area_percent_of_strongest": null, "kinetic_energy_and_motion": "Cu 84%"}, {"frequency_cm-1": 47, "symmetry": "A", "area_percent_of_strongest": null, "kinetic_energy_and_motion": "Cu 69%"}, {"frequency_cm-1": 48, "symmetry": "A", "area_percent_of_strongest": null, "kinetic_energy_and_motion": "Ba 52%, Cu 26%"}, {"frequency_cm-1": 64, "symmetry": "A", "area_percent_of_strongest": 4, "kinetic_energy_and_motion": "Cu 41%, Ba 35%"}, {"frequency_cm-1": 69, "symmetry": "A", "area_percent_of_strongest": 3, "kinetic_energy_and_motion": "Cu 51%, Ba 37%"}, {"frequency_cm-1": 101, "symmetry": "A", "area_percent_of_strongest": 11, "kinetic_energy_and_motion": "Ba 30%, Cu 29%, Ge 18%"}, {"frequency_cm-1": 104, "symmetry": "A", "area_percent_of_strongest": 14, "kinetic_energy_and_motion": "Cu 78%"}, {"frequency_cm-1": 114, "symmetry": "A", "area_percent_of_strongest": 19, "kinetic_energy_and_motion": "Ge 32%, S 22%, Cu 21%"}, {"frequency_cm-1": 131, "symmetry": "A", "area_percent_of_strongest": 2, "kinetic_energy_and_motion": "Se 61%, Ba 23%"}, {"frequency_cm-1": 160, "symmetry": "A", "area_percent_of_strongest": 2, "kinetic_energy_and_motion": "S 44%, Ge 26%"}, {"frequency_cm-1": 168, "symmetry": "A", "area_percent_of_strongest": 4, "kinetic_energy_and_motion": "S 64%, Ge 18%"}, {"frequency_cm-1": 178, "symmetry": "A", "area_percent_of_strongest": 6, "kinetic_energy_and_motion": "S 87%"}, {"frequency_cm-1": 207, "symmetry": "A", "area_percent_of_strongest": 10, "kinetic_energy_and_motion": "S 77%"}, {"frequency_cm-1": 216, "symmetry": "A", "area_percent_of_strongest": 10, "kinetic_energy_and_motion": "Se 45%, S 33%, Cu 21%"}, {"frequency_cm-1": 256, "symmetry": "A", "area_percent_of_strongest": 100, "kinetic_energy_and_motion": "Se 44%, Ge 42%"}, {"frequency_cm-1": 277, "symmetry": "A", "area_percent_of_strongest": 13, "kinetic_energy_and_motion": "S 97%; stretches Cu–S"}, {"frequency_cm-1": 336, "symmetry": "A", "area_percent_of_strongest": 18, "kinetic_energy_and_motion": "S 55%, Cu 32%; stretches Cu–S"}, {"frequency_cm-1": 342, "symmetry": "A", "area_percent_of_strongest": 17, "kinetic_energy_and_motion": "S 60%, Cu 36%; stretches Cu–S"}, {"frequency_cm-1": 350, "symmetry": "A", "area_percent_of_strongest": 81, "kinetic_energy_and_motion": "S 79%; stretches Ge–S"}, {"frequency_cm-1": 372, "symmetry": "A", "area_percent_of_strongest": 7, "kinetic_energy_and_motion": "S 70%, Ge 30%; stretches Ge–S"}, {"frequency_cm-1": 378, "symmetry": "A", "area_percent_of_strongest": 9, "kinetic_energy_and_motion": "S 70%, Ge 25%; stretches Ge–S"}], "optical_modes_by_where_symmetry_allows_them": {"Raman and infrared": "21A"}, "mean_electronic_permittivity": 6.17}, "structure": {"cell": {"a": 6.283, "b": 6.287, "c": 6.332, "alpha": 60.86, "beta": 80.69, "gamma": 61.14}, "sites": [["Ba", "1a", 0, 0, 0], ["Cu", "1a", 0.3333, 0.4901, 0.6599], ["Cu", "1a", 0.6691, 0.4962, 0.3522], ["Ge", "1a", 0.5043, 0.9819, 0.513], ["Se", "1a", 0.4884, 0.3818, 0.1643], ["S", "1a", 0.1747, 0.9377, 0.5024], ["S", "1a", 0.5076, 0.0394, 0.8345], ["S", "1a", 0.8398, 0.6135, 0.5195]], "relaxed_in": "r²SCAN", "starting_structure": "a calculated one from the Open Quantum Materials Database"}, "ground_state": {"method": "r²SCAN", "program": "dft", "energy_above_hull_meV_per_atom": 49, "magnetic_order": "none"}, "notes_on_the_results": {"notes": ["Its lines under 50 cm⁻¹ aren't counted among the strongest, in the shares or in the efficiencies. They lie close to the laser's own line, and their areas go nearly as the inverse square of an unsure frequency. As calculated, and in percent of the strongest line above 50 cm⁻¹, those areas are 1278 at 19, 4 at 47 and 4 at 48 cm⁻¹.", "The line at 350 cm⁻¹ is 81% as strong as the strongest, so a small error could make them change places.", "In the vibration at 256 cm⁻¹, with the largest move of an atom taken as 0.1 Å, the first-order changes of length include +0.20 Å for Ge–Se (2.37 Å long), −0.04 to +0.01 Å for Ba–S (3.28 to 3.35 Å long, and changing most at 3.31) and −0.05 to 0.00 Å for Ba–Se (3.33 to 3.34 Å long).", "For the three strongest lines above 50 cm⁻¹, the sites with at least 15% of the kinetic energy are: Se (44%) and Ge (42%) in the A line at 256 cm⁻¹; S2 (30%), S1 (25%) and S3 (24%) in the A line at 350 cm⁻¹; Ge (32%) in the A line at 114 cm⁻¹. An element's sites are numbered in the structure's order.", "With a least direct gap of only 0.80 eV in r²SCAN, the Raman strengths are rough, and in our test a gap of 1.2 eV gave ZnO the wrong strongest line. They grow fast as a gap narrows, so any error in the gap shows in them, and a laser of 2.33 eV that is near the real gap, or above it, gives other strengths, by resonance.", "The lowest frequency is too near zero to tell whether the crystal would distort, since for such a vibration a real one under 20 cm⁻¹ can't be told from an imaginary one.", "The polar mode at 19 cm⁻¹ is so soft that a small error in the forces would move it far.", "Polar modes are given at their transverse frequencies, with only the Raman area that is scattered within about 15 cm⁻¹ of those. Their longitudinal and oblique waves scatter at other frequencies, up to 393 cm⁻¹, and are left out of the lines, the total and the shares.", "The remaining notes are on the crystal's structure and ground state.", "In a separate calculation of its elastic constants at 0 K, a strain lowered the structure's energy, so it came out mechanically unstable. These values are for it undistorted."]}, "run_times": {"this_property": ["r²SCAN DFPT Γ-point phonons, permittivity and Born charges with their ground state (8 atoms, 6×6×6 k-mesh, further k-points of its own for the field's response): 2.3 min on 16 vCPUs (AMD EPYC).", "r²SCAN DFPT Γ-point phonons with their ground state (8 atoms, 960 k-points): 3.4 min on 16 vCPUs (AMD EPYC).", "r²SCAN DFPT Raman tensors and χ⁽²⁾ with their ground state (8 atoms, 4×4×4 k-mesh, 8×8×8 k-mesh for the density and further k-points of its own for the field's response): 6.5 min on 16 vCPUs (AMD EPYC).", "Together these used 3.2 vCPU-hours."]}}